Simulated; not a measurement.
{"formula": "Cu2PtSi", "space_group": "Immm", "property": "relaxed structure and formation energy", "method": {"name": "r²SCAN", "program": "our DFT code", "known_error": "On alloys and other crystals with few anions or none in our tests, it missed measured formation enthalpies by 0.05 eV per atom and volumes by 1.5% on average. Its competing phases and elements may have used any of our builds. Put on one zero, their energies agreed within 0.13 meV per atom in nine of ten, but about one magnetic run in fifty ended in another state."}, "notes": ["A learned potential took the relaxation's first steps, and DFT finished it. No distortion of lower symmetry was looked for, except any that an order of spins or orbitals brings, so the crystal may be unstable against one.", "The values with spin–orbit coupling rest on a further run, with no atom moved. All the others leave it out. In our tests on six compounds, our DFT code and VASP differed by 0.01 eV per atom on average in the coupling's effect on the formation energy.", "The hull is built from a list of measured and predicted phases of these elements, in the same method. Most of those were relaxed by a learned potential and then loosely by DFT, which in a few left the potential's cell as it was.", "In our tests the cohesive energies of 22 transition metals missed by 0.4 eV per atom on average, and a compound carries its elements' errors in proportion.", "The states at the Fermi level are averaged over about 0.1 eV.", "The formation energy is relative to fcc Cu, fcc Pt and diamond Si.", "Our list of phases has no other structure of this formula, so none was compared."], "structure": {"cell": {"a": 3.38, "b": 3.727, "c": 8.046}, "sites": [["Cu", "4i", 0, 0, 0.2605], ["Pt", "2b", 0, 0.5, 0.5], ["Si", "2d", 0.5, 0, 0.5]], "relaxed_in": "r²SCAN", "before_relaxation": {"source": "a calculated one from the Alexandria database", "space_group": "Immm", "cell": {"a": 3.453, "b": 3.723, "c": 8.144}, "sites": [["Cu", "4i", 0, 0, 0.2584], ["Pt", "2b", 0, 0.5, 0.5], ["Si", "2d", 0.5, 0, 0.5]]}}, "values": {"formation_energy_eV_per_atom": -0.265, "energy_above_hull_meV_per_atom": 80, "cohesive_energy_eV_per_atom": 4.8, "band_gap_eV": 0.0, "states_at_fermi_level_per_eV_per_atom": 0.26, "unenhanced_sommerfeld_coefficient_mJ_per_K2_per_mol_of_atoms": 0.62, "density_g_per_cm3": 11.48, "volume_Å3_per_atom": 12.67, "magnetic_order": "none", "formation_energy_with_spin_orbit_eV_per_atom": -0.252, "band_gap_with_spin_orbit_eV": 0.0, "states_at_fermi_level_with_spin_orbit_per_eV_per_atom": 0.27, "dimensions_of_bonding": 3, "is_polar": false, "nearest_neighbours_Å": {"Cu–Cu": 2.52, "Pt–Si": 2.52}, "neighbours": {"Cu": "4 Cu at 2.52 Å, 4 Si (2 at 2.56 and 2 at 2.80 Å) and 4 Pt (2 at 2.68 and 2 at 2.69 Å) [cuboctahedron]", "Pt": "4 Si at 2.52 Å and 8 Cu (4 at 2.68 and 4 at 2.69 Å) [cuboctahedron]", "Si": "4 Pt at 2.52 Å and 8 Cu (4 at 2.56 and 4 at 2.80 Å) [cuboctahedron]"}, "shortest_distances_of_other_pairs_Å": {"Pt–Pt": 3.38, "Si–Si": 3.38}, "lowest_mixture_of_other_formulas": [{"formula": "PtSi", "space_group": "Pnma", "share_of_atoms": 0.5, "formation_energy_eV_per_atom": -0.69, "structure_is_from": "the Materials Project"}, {"formula": "Cu", "share_of_atoms": 0.5}], "energy_above_that_mixture_meV_per_atom": 80}, "notes_on_the_results": {"notes": ["No lower state came from starting with parallel spins."]}, "run_times": {"relaxation_and_ground_state": ["The learned potential PET-MAD, first guess at the structure, which DFT may not use (4 atoms): 11 s on 4 vCPUs (AMD EPYC).", "Our DFT code, r²SCAN single point, 4 runs (4 atoms): from 6 s (200 k-points, spin-polarised) to 14 s (768 k-points, spin-polarised, light settings) on 4 vCPUs (AMD EPYC), summing to 37 s.", "Our DFT code, r²SCAN relaxation (4 atoms, 768 k-points, 9 steps): 14 s on 4 vCPUs (AMD EPYC).", "Our DFT code, r²SCAN relaxation (4 atoms, 4,320 k-points, 7 steps): 19 s on 16 vCPUs (AMD EPYC).", "Our DFT code, r²SCAN single point with band energies (4 atoms, 864 k-points, bands at 598 k-points): 22 s on 4 vCPUs (Intel Xeon).", "Our DFT code, r²SCAN single point with density of states (4 atoms, 3,087 k-points): 30 s on 4 vCPUs (AMD EPYC).", "Our DFT code, r²SCAN+SOC single point with density of states (4 atoms, 3,087 k-points): 27 s on 16 vCPUs (AMD EPYC).", "Together these used 20 vCPU-minutes."]}}